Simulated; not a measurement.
{"material": "amorphous SiO₂/largely crystalline HfO₂ with an oxide layer of 75% W and 25% Y", "family": "dipole layers between amorphous silica and largely crystalline hafnia", "design": {"dopant": "Y", "codopant": "W", "share": 75}, "added_cations_1e14_per_cm2": {"W": 5.44, "Y": 1.81}, "method": "Learned potentials made this structure. NEP89 quenched the two films, and PET-MAD relaxed them, and then, with every mass set to 25 u, melted the middle of the stack at 5000 K, held it at 3200 K for 4.5 ps, cooled it to 1400 K in 9 ps and then to 100 K, and relaxed it. r²SCAN at 500 eV (PAW, Γ point, dipole correction) then relaxed it for up to 12 steps, towards 0.12 eV/Å. Atoms tagged 0 stayed where the potentials put them, and those tagged 2 moved as one body. The undoped stacks' and crystalline oxides' values were calculated beforehand in the DFT code, with the same PAW files. A threshold shift is the vacuum step of a blank, which is the same stack with a layer of HfO₂, less this stack's.", "check_against_measurements": "This method missed its check: for six elements, differences between mean shifts were 0.32 V off, where 0.25 was allowed and predicting no change gives 0.44. That supports a large change's direction, and not its size. The other quantities are unchecked. No measured shift was compared for W. Measured with Y alone, in other stacks: −0.14 V for 0.1 nm of its oxide, and −0.22 V for 0.7 nm (Zheng et al., IEEE Transactions on Electron Devices, 2022).", "limits": "There is no silicon channel, gate metal or fixed charge, and the layer was put at the interface by hand. The potentials have no explicit long-range electrostatics. PET-MAD's energies favour large dipoles more than r²SCAN's do, so it probably exaggerates differences between layers. The slab's free faces can set its gap. The melt's height is fixed by an assumed volume for each oxide, which the added thickness mostly repeats.", "note": "This is one small glass. Its step scatters from glass to glass by 0.6 to 1.2 V, depending on the layer, so only the mean of many is a prediction. A state's shares are as the DFT code divides it among the atoms, and another division would give other shares.", "zero_of_the_shifts": "The blank only adds HfO₂ to HfO₂, which should shift nothing, yet its vacuum step lies 0.26 ± 0.05 V from that of the stack with no layer, for an unknown cause. So the zero of these shifts is unsure by about that much, and those from the blank were mostly more negative than the measured ones. This layer's mean shift is negative from the blank and positive from the stack with no layer, so the calculation doesn't show which way it moves a threshold.", "threshold_shift_of_all_cells_V": {"mean": -0.235, "standard_error": 0.076, "cells": 127, "mean_from_the_stack_with_no_layer": 0.027}, "r2SCAN": {"vacuum_step_hafnia_less_silica_eV": -3.081, "slab_gap_eV": 1.34, "highest_filled_state_shares": {"O": 0.95, "Si": 0.03, "Hf": 0.0, "W": 0.0, "Y": 0.02}, "lowest_empty_state_shares": {"O": 0.38, "Si": 0.01, "Hf": 0.05, "W": 0.56, "Y": 0.0}, "threshold_shift_V": 1.991, "largest_force_left_eV_per_angstrom": 0.113, "dopants": {"W": {"effective_coordination_number": 4.35, "oxygen_bond_angstrom": 1.823, "share_of_its_oxygens_on_Si": 0.19, "share_of_its_oxygens_on_Hf": 0.63}, "Y": {"effective_coordination_number": 4.55, "oxygen_bond_angstrom": 2.212, "share_of_its_oxygens_on_Si": 0.8, "share_of_its_oxygens_on_Hf": 0.2}}, "Si_O_Si_bridges": 42, "oxygens_on_one_Si": 12, "O_O_bonds": 0}, "structure_from_the_learned_potentials": {"cell_angstrom": [10.5, 10.5, 31.0], "elements": "O O O Si O O Si Si O O O O O O Si O O Si Si O O O Si O O Si Si Si Si O O O Si Si O O O O O O O O O Si O Si O O O O O O Si Si Si O Si O Si O Si O O Si O Si Si O O O O O O O Hf Hf O O O Hf O O O Hf O Hf Hf O O O O Hf O Hf O O Hf O Hf O Hf O O Hf O Hf O O O O O O Hf O O O O Hf Hf Hf O O O O O Hf O Hf O O O Hf Hf Hf O O Hf O Hf O O O O O O O O O O W O O O O O O O W W W Y Y O O W O O O O W O O O", "tags": "01010100010011000111100111110000001010000111001100110011100000001111001121211112211112222111111121111222212212222111221122211112121121122122112111111111111111111111111111111", "positions_angstrom": [[1.491, 1.993, 9.063], [2.087, 3.917, 10.707], [9.067, 2.102, 5.557], [5.907, 9.801, 11.144], [9.126, 8.83, 7.714], [2.896, 8.864, 13.053], [10.117, 4.784, 8.439], [3.852, 3.66, 6.726], [1.049, 8.034, 7.781], [5.063, 8.732, 10.33], [8.272, 7.332, 5.714], [5.706, 0.946, 8.284], [7.627, 2.265, 9.815], [0.21, 10.174, 9.177], [5.2, 6.271, 7.34], [8.322, 10.027, 5.519], [3.523, 3.583, 8.286], [0.999, 0.755, 10.086], [6.081, 4.757, 12.004], [5.108, 6.003, 12.19], [6.457, 8.989, 12.477], [2.605, 4.09, 5.814], [10.39, 8.672, 8.717], [3.923, 2.136, 10.297], [9.243, 6.31, 12.099], [8.22, 3.637, 10.435], [7.859, 9.466, 13.231], [2.69, 8.107, 14.474], [1.323, 4.971, 6.188], [8.034, 4.657, 5.911], [4.728, 7.453, 6.335], [4.507, 6.543, 8.788], [7.152, 0.854, 9.035], [3.943, 8.838, 6.63], [2.756, 7.736, 10.501], [4.949, 4.838, 6.636], [9.564, 4.457, 9.917], [9.481, 3.463, 7.735], [6.614, 1.457, 5.838], [8.233, 0.871, 7.816], [0.058, 4.29, 5.449], [7.146, 10.202, 10.151], [3.294, 2.063, 12.897], [3.968, 7.929, 9.459], [1.112, 4.947, 7.816], [1.286, 8.006, 6.169], [0.231, 1.453, 11.288], [6.998, 4.698, 10.633], [4.82, 10.1, 6.204], [6.773, 6.34, 7.602], [5.524, 3.242, 12.181], [9.915, 7.753, 9.959], [9.26, 3.594, 6.117], [5.319, 1.043, 6.694], [2.731, 2.995, 9.575], [2.107, 10.236, 10.863], [4.462, 2.042, 11.824], [9.29, 6.03, 7.799], [9.034, 8.709, 6.09], [0.013, 8.662, 5.441], [8.076, 6.075, 6.718], [2.578, 8.879, 5.78], [1.52, 6.485, 5.691], [8.101, 0.973, 6.193], [4.148, 8.16, 17.456], [2.149, 8.788, 11.589], [9.82, 7.729, 11.577], [0.798, 8.065, 12.087], [3.565, 8.89, 8.209], [4.25, 2.17, 6.298], [5.272, 0.614, 11.784], [9.952, 9.514, 15.776], [7.049, 5.386, 24.853], [9.497, 7.278, 17.07], [4.337, 5.623, 24.953], [6.683, 9.298, 20.348], [3.023, 1.178, 20.685], [1.244, 9.985, 21.468], [2.606, 4.01, 21.727], [4.453, 1.72, 24.992], [8.361, 0.272, 24.995], [6.507, 2.484, 16.042], [8.018, 3.855, 21.783], [9.81, 8.994, 21.125], [7.509, 0.114, 16.689], [7.118, 7.314, 24.167], [1.555, 3.579, 23.384], [5.415, 7.336, 25.386], [0.134, 3.504, 24.972], [5.576, 5.823, 20.028], [8.246, 7.684, 20.695], [4.869, 1.631, 20.521], [5.035, 2.744, 18.762], [1.239, 0.595, 19.675], [8.427, 1.359, 22.676], [1.597, 6.871, 17.285], [9.711, 9.094, 24.788], [4.907, 8.242, 20.236], [3.959, 5.274, 21.31], [6.532, 7.191, 16.364], [8.676, 2.043, 20.811], [8.177, 8.072, 25.559], [8.464, 6.196, 23.022], [9.327, 5.123, 24.547], [5.844, 1.97, 23.559], [5.682, 7.026, 18.151], [2.867, 2.13, 23.911], [5.047, 5.41, 23.138], [0.376, 4.807, 16.357], [2.483, 5.036, 24.39], [3.132, 0.012, 25.152], [8.636, 9.027, 23.078], [6.539, 3.892, 23.405], [7.4, 2.455, 19.248], [3.488, 9.566, 22.813], [5.665, 0.191, 19.208], [10.41, 6.783, 25.033], [4.326, 8.95, 24.622], [6.208, 1.404, 17.652], [8.002, 8.606, 16.562], [4.784, 3.671, 25.467], [5.645, 0.031, 25.113], [8.172, 3.31, 24.451], [7.03, 8.449, 18.466], [2.986, 6.936, 22.01], [9.179, 5.872, 21.196], [5.967, 0.327, 21.624], [9.538, 1.815, 24.329], [8.006, 5.033, 19.52], [0.359, 0.366, 24.94], [3.088, 5.338, 19.312], [8.063, 1.762, 15.18], [6.981, 0.13, 23.487], [3.172, 8.734, 21.032], [1.686, 0.569, 17.417], [3.03, 7.364, 24.848], [1.84, 0.234, 23.419], [0.109, 7.264, 21.761], [1.446, 6.841, 23.641], [5.951, 8.784, 23.219], [0.526, 1.843, 22.855], [0.129, 5.041, 22.891], [0.988, 8.81, 23.755], [8.344, 10.468, 20.544], [1.8, 7.686, 19.852], [4.49, 0.418, 16.83], [10.484, 9.631, 19.336], [9.742, 1.627, 16.433], [0.39, 4.58, 13.384], [3.297, 9.718, 17.278], [4.035, 7.381, 14.846], [8.98, 8.97, 12.209], [1.336, 7.201, 14.7], [10.451, 2.042, 20.031], [7.93, 0.512, 13.656], [8.777, 3.447, 11.985], [8.802, 3.476, 14.578], [1.578, 6.222, 18.942], [0.065, 6.412, 15.856], [9.129, 4.748, 13.263], [5.932, 7.021, 13.923], [1.386, 2.825, 12.43], [0.13, 5.448, 19.632], [7.681, 8.534, 14.55], [6.413, 4.24, 19.356], [7.118, 5.121, 13.296], [5.428, 3.585, 21.125], [9.199, 6.174, 14.701], [0.947, 1.066, 14.403], [0.479, 0.452, 15.941], [2.362, 9.342, 15.676], [2.912, 9.76, 19.06], [5.989, 4.954, 17.774]]}, "structure_after_r2SCAN": {"cell_angstrom": [10.5, 10.5, 31.0], "elements": "O O O Si O O Si Si O O O O O O Si O O Si Si O O O Si O O Si Si Si Si O O O Si Si O O O O O O O O O Si O Si O O O O O O Si Si Si O Si O Si O Si O O Si O Si Si O O O O O O O Hf Hf O O O Hf O O O Hf O Hf Hf O O O O Hf O Hf O O Hf O Hf O Hf O O Hf O Hf O O O O O O Hf O O O O Hf Hf Hf O O O O O Hf O Hf O O O Hf Hf Hf O O Hf O Hf O O O O O O O O O O W O O O O O O O W W W Y Y O O W O O O O W O O O", "tags": "01010100010011000111100111110000001010000111001100110011100000001111001121211112211112222111111121111222212212222111221122211112121121122122112111111111111111111111111111111", "positions_angstrom": [[1.491, 1.993, 9.063], [2.109, 3.921, 10.698], [9.067, 2.102, 5.557], [5.925, 9.795, 11.154], [9.126, 8.83, 7.714], [2.949, 8.863, 13.044], [10.117, 4.784, 8.439], [3.852, 3.66, 6.726], [1.049, 8.034, 7.781], [5.08, 8.713, 10.356], [8.272, 7.332, 5.714], [5.706, 0.946, 8.284], [7.641, 2.256, 9.833], [0.204, 10.168, 9.209], [5.2, 6.271, 7.34], [8.322, 10.027, 5.519], [3.523, 3.583, 8.286], [1.015, 0.751, 10.094], [6.142, 4.722, 12.039], [5.222, 6.004, 12.25], [6.526, 9.026, 12.5], [2.605, 4.09, 5.814], [10.39, 8.672, 8.717], [3.918, 2.122, 10.303], [9.209, 6.36, 12.119], [8.258, 3.624, 10.431], [7.952, 9.496, 13.21], [2.84, 8.095, 14.46], [1.323, 4.971, 6.188], [8.034, 4.657, 5.911], [4.728, 7.453, 6.335], [4.507, 6.543, 8.788], [7.152, 0.854, 9.035], [3.943, 8.838, 6.63], [2.774, 7.723, 10.505], [4.949, 4.838, 6.636], [9.591, 4.456, 9.923], [9.481, 3.463, 7.735], [6.614, 1.457, 5.838], [8.233, 0.871, 7.816], [0.058, 4.29, 5.449], [7.149, 10.204, 10.154], [3.32, 2.087, 12.909], [3.98, 7.931, 9.456], [1.112, 4.947, 7.816], [1.286, 8.006, 6.169], [0.276, 1.462, 11.306], [7.045, 4.684, 10.666], [4.82, 10.1, 6.204], [6.773, 6.34, 7.602], [5.549, 3.224, 12.178], [9.945, 7.732, 9.956], [9.26, 3.594, 6.117], [5.319, 1.043, 6.694], [2.737, 2.987, 9.565], [2.122, 10.225, 10.871], [4.475, 2.034, 11.822], [9.29, 6.03, 7.799], [9.034, 8.709, 6.09], [0.013, 8.662, 5.441], [8.076, 6.075, 6.718], [2.578, 8.879, 5.78], [1.52, 6.485, 5.691], [8.101, 0.973, 6.193], [4.41, 8.123, 17.454], [2.174, 8.776, 11.59], [9.857, 7.744, 11.565], [0.832, 8.04, 12.104], [3.565, 8.89, 8.209], [4.25, 2.17, 6.298], [5.266, 0.596, 11.796], [10.206, 9.477, 15.788], [7.649, 5.392, 24.767], [9.797, 7.229, 17.064], [4.937, 5.629, 24.867], [7.138, 9.283, 20.287], [3.512, 1.226, 20.748], [1.784, 9.975, 21.393], [3.201, 4.067, 21.624], [5.053, 1.727, 24.906], [8.961, 0.278, 24.909], [6.912, 2.493, 16.052], [8.553, 3.844, 21.687], [10.336, 8.991, 21.023], [7.843, 0.072, 16.707], [7.718, 7.32, 24.081], [2.155, 3.585, 23.298], [6.015, 7.342, 25.3], [0.735, 3.51, 24.886], [6.332, 5.82, 20.128], [8.853, 7.635, 20.583], [5.366, 1.652, 20.523], [5.491, 2.749, 18.776], [1.757, 0.671, 19.63], [9.03, 1.357, 22.598], [1.926, 6.593, 17.21], [10.311, 9.1, 24.702], [5.345, 8.185, 20.165], [4.576, 5.318, 21.242], [6.746, 7.185, 16.367], [9.175, 2.007, 20.714], [8.777, 8.078, 25.474], [9.064, 6.202, 22.936], [9.927, 5.129, 24.461], [6.444, 1.976, 23.474], [5.988, 6.971, 18.183], [3.467, 2.136, 23.825], [5.647, 5.416, 23.052], [0.534, 4.687, 16.25], [3.083, 5.042, 24.304], [3.732, 0.018, 25.066], [9.236, 9.033, 22.992], [7.139, 3.898, 23.319], [7.848, 2.4, 19.219], [4.062, 9.531, 22.721], [6.11, 0.171, 19.202], [11.01, 6.789, 24.947], [4.926, 8.956, 24.536], [6.523, 1.38, 17.599], [8.273, 8.559, 16.521], [5.384, 3.677, 25.381], [6.245, 0.037, 25.027], [8.772, 3.316, 24.365], [7.395, 8.372, 18.45], [3.495, 6.927, 21.909], [9.796, 5.868, 21.11], [6.498, 0.333, 21.586], [10.138, 1.821, 24.243], [8.681, 4.929, 19.388], [0.959, 0.372, 24.854], [3.9, 5.591, 19.182], [8.433, 1.722, 15.186], [7.581, 0.136, 23.401], [3.609, 8.736, 20.95], [2.094, 0.591, 17.392], [3.63, 7.37, 24.762], [2.44, 0.24, 23.333], [0.692, 7.274, 21.674], [2.047, 6.847, 23.555], [6.552, 8.791, 23.133], [1.129, 1.853, 22.783], [0.724, 5.04, 22.811], [1.589, 8.816, 23.67], [8.82, 10.419, 20.486], [2.25, 7.759, 19.663], [4.892, 0.328, 16.729], [10.989, 9.737, 19.275], [10.089, 1.569, 16.492], [0.484, 4.731, 13.253], [3.637, 9.709, 17.232], [4.214, 7.423, 14.823], [9.045, 9.019, 12.154], [1.508, 7.166, 14.699], [10.942, 2.096, 19.975], [8.076, 0.53, 13.663], [8.854, 3.441, 11.978], [9.112, 3.429, 14.525], [2.198, 6.196, 18.887], [0.235, 6.304, 15.794], [9.208, 4.76, 13.219], [6.108, 7.007, 13.943], [1.422, 2.864, 12.42], [0.87, 5.33, 19.689], [7.853, 8.552, 14.529], [7.041, 4.234, 19.358], [7.202, 5.032, 13.343], [5.995, 3.573, 21.127], [9.277, 6.135, 14.744], [1.125, 0.977, 14.38], [0.791, 0.371, 15.955], [2.568, 9.315, 15.696], [3.425, 9.874, 19.038], [6.518, 4.944, 17.812]]}, "run_times": ["melt and quench of 2 cells with the learned potential PET-MAD, 64 runs (173 atoms): 2,105 to 6,368 s each on 4 vCPUs (AMD EPYC, Intel Xeon).", "r²SCAN relaxation, 128 runs (173 atoms): 142 to 796 s each on 16 vCPUs (AMD EPYC, Intel Xeon).", "HSE06 single point, 4 runs (173 atoms): 520 to 941 s each on 16 vCPUs (AMD EPYC, Intel Xeon)."]}